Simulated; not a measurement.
{"formula": "PaPuBr6", "space_group": "C2/m", "property": "plasma frequency and Fermi velocity", "method": {"name": "r²SCAN+rVV10", "program": "The DFT code and BoltzTraP2 26.3.1", "known_error": "In our tests on 28 metals, its plasma frequencies missed the measured ones by 13% in the median and were mostly too high, most of all in the magnets Fe and FeSn, at 1.7 and 2.6 times the measured."}, "notes": ["BoltzTraP2 interpolated the bands from 1549 irreducible k-points. The sums over the Fermi surface are at 300 K, without spin–orbit coupling. The plasma frequency is Drude's, unscreened. All electrons are taken to have one mean free path λ, which isn't calculated. Correlations that make electrons heavier are left out.", "In reality an actinide's 5f bands are much changed by spin–orbit coupling and by correlation, which are left out, so these figures are only a rough guide wherever those bands reach the Fermi level.", "These are the figures of the magnetic order that is given, and can change much with that order.", "The remaining notes are on the crystal's structure and ground state.", "Few compounds of Pa have been made, so a missing competing phase is likelier than usual.", "A partly filled 5f shell has several states in r²SCAN, and a calculation can end in one that is up to 0.1 eV per atom above the lowest, with another gap and another ranking of the magnetic orders.", "The ground state's moments on protactinium and plutonium are the spins alone, without the orbital moments that spin–orbit coupling brings. The real moments on protactinium and plutonium, and their order, may be quite different, or they may vanish.", "r²SCAN+rVV10 can give a metal moments that are too large, or that the real one lacks, and can choose the wrong order."], "caution": "Some of these results are doubtful; see the notes after them.", "structure": {"cell": {"a": 7.182, "b": 11.715, "c": 7.154, "beta": 107.12}, "sites": [["Pa", "2a", 0, 0, 0], ["Pu", "2d", 0, 0.5, 0.5], ["Br", "4i", 0.2538, 0, 0.7623], ["Br", "8j", 0.2379, 0.168, 0.2479]], "relaxed_in": "r²SCAN+rVV10", "starting_structure": "a calculated one from the Alexandria database"}, "values": {"plasma_frequency_eV": 0.53, "rms_fermi_velocity_1e5_m_per_s": 0.94, "resistivity_times_mean_free_path_1e-16_ohm_m2": 186, "lowest_plasma_frequency_eV": 0.11, "highest_plasma_frequency_eV": 0.91, "resistivity_times_mean_free_path_along_best_axis_1e-16_ohm_m2": 66.1, "resistivity_times_mean_free_path_along_worst_axis_1e-16_ohm_m2": null, "spin_polarisation_of_current_percent": 100}, "ground_state": {"method": "r²SCAN+rVV10", "program": "dft", "energy_above_hull_meV_per_atom": 58, "magnetic_order": "ferromagnetic", "kind_of_order_is_decided_in_this_method": false}, "notes_on_the_results": {"notes": ["The plasma frequency is 0.91 eV along [101], 0.15 along b and 0.11 along [10−1], with a root mean square of 0.53.", "The resistivity times λ is 66.1 × 10⁻¹⁶ Ω m² along [101], 1800 along b and 2400 along [10−1], with a harmonic mean of 186. A product of over 999 isn't given as a value, since it is only rough, and the k-mesh's noise can make it far too low.", "The mean plasma frequency is 0.53 eV for the majority spin and 0.00 eV for the minority spin, which add in squares. In these sums the two spins have 0.44 and 0.00 states per eV and atom. With one relaxation time, the current's spin polarisation is 100%, in favour of the majority spin.", "A plasma frequency under 0.2 eV may be mostly the k-mesh's noise.", "The remaining notes are on the crystal's structure and ground state.", "The magnetic order is undecided, since the lowest states are too close to rank with confidence.", "The magnetic order is in doubt, since the runs that ranked the orders may have filled the orbitals differently.", "r²SCAN puts the filled 5f levels of protactinium and plutonium too high and the empty ones too low, which can close a gap, and then makes its magnetic order unreliable. Such salts are usually insulators, so the real crystal may well have a gap.", "Spin–orbit coupling takes the ground state's density of states at the Fermi level from 0.48 to 0.94 per eV per atom. So large a change may come from a sharp peak, and is then unreliable."]}, "run_times": {"this_property": ["r²SCAN+rVV10 single point with band energies, 13 runs (8 atoms, 288 k-points, spin-polarised): from 3.1 min (bands at 214 k-points) to 10 min (bands at 582 k-points) on 16 vCPUs, summing to 78 min.", "BoltzTraP2, band interpolation and Boltzmann transport, 4 runs (8 atoms, 5 bands): from 3 s (84 irreducible k-points) to 15 s (1,549 irreducible k-points) on 4 vCPUs (AMD EPYC), summing to 26 s.", "Together these used 21 vCPU-hours."]}}